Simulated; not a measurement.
{"series": "Ions by the loss of F from MoF4Clₙ, in the gas", "what_changes": "the number of Cl ligands, n", "about": "These values are gathered from the members' own records, and the series may have further members that aren't given here. A pair of members is compared in the methods that have both. The methods disagree on it if two put it in opposite orders, each by more than any stated margin, and it's otherwise too close to tell if one is within that margin. Signs are counted likewise. A percentage is null where the mean size is within the margin. Agreement between methods doesn't show that they're right.", "quantities": [{"quantity": "the threshold at 0 K of dissociative attachment, with the electron on what is lost, in eV", "methods_and_checks": ["A threshold is the least energy that an electron has to bring for the parts at rest, with no barrier or resonance calculated, and a negative one means that the step gives out energy. Single points in PySCF, in a triple-zeta basis with diffuse functions (quadruple zeta for CCSD(T)), on ωB97X-D3(BJ) structures, with a shared spin–orbit shift and, unless the value is vertical, zero-point energy. A member may never have been made. Each ion has the lowest form that any start reached. Other isomers weren't searched for, and may lie lower. Thresholds of attachment aren't checked against measurements."], "members": [{"member": "e⁻ + MoF4 → MoF3 + F⁻", "ωB97M-V": 1.15, "PBE0-D3(BJ)": 1.22, "r²SCAN-D4": 1.42, "B2GP-PLYP-D3(BJ)": 1.16, "CCSD(T)": 1.11}, {"member": "e⁻ + MoF4Cl → MoF3Cl + F⁻", "ωB97M-V": 0.46, "PBE0-D3(BJ)": 0.55, "r²SCAN-D4": 0.9, "B2GP-PLYP-D3(BJ)": 0.54, "CCSD(T)": 0.54}, {"member": "e⁻ + MoF4Cl2 → MoF3Cl2 + F⁻", "ωB97M-V": -0.33, "PBE0-D3(BJ)": -0.09, "r²SCAN-D4": 0.4, "B2GP-PLYP-D3(BJ)": -0.02, "CCSD(T)": -0.12}], "agreement": {"margin": 0.05, "all methods": {"on_each_member's_sign": {"agree": 2, "disagree": 1}, "on_each_pair's_order": {"agree": 3, "disagree": 0}}, "PBE0-D3(BJ) against ωB97M-V": {"on_each_member's_sign": {"agree": 3, "disagree": 0}, "on_each_pair's_order": {"agree": 3, "disagree": 0}, "mean_difference": 0.133, "mean_absolute_difference_as_percent_of_the_mean_size": 20.6, "mean_absolute_difference_in_changes_between_members_as_percent_of_their_mean_size": 11.5}, "r²SCAN-D4 against ωB97M-V": {"on_each_member's_sign": {"agree": 2, "disagree": 1}, "on_each_pair's_order": {"agree": 3, "disagree": 0}, "mean_difference": 0.48, "mean_absolute_difference_as_percent_of_the_mean_size": 74.2, "mean_absolute_difference_in_changes_between_members_as_percent_of_their_mean_size": 31.1}, "B2GP-PLYP-D3(BJ) against ωB97M-V": {"on_each_member's_sign": {"agree": 2, "disagree": 0, "too_close_to_tell": 1}, "on_each_pair's_order": {"agree": 3, "disagree": 0}, "mean_difference": 0.133, "mean_absolute_difference_as_percent_of_the_mean_size": 20.6, "mean_absolute_difference_in_changes_between_members_as_percent_of_their_mean_size": 20.3}, "CCSD(T) against ωB97M-V": {"on_each_member's_sign": {"agree": 3, "disagree": 0}, "on_each_pair's_order": {"agree": 3, "disagree": 0}, "mean_difference": 0.0833, "mean_absolute_difference_as_percent_of_the_mean_size": 17.0, "mean_absolute_difference_in_changes_between_members_as_percent_of_their_mean_size": 16.9}}}, {"quantity": "the threshold at 0 K of dissociative ionisation, in eV", "methods_and_checks": ["A threshold is the least energy that an electron has to bring for the parts at rest, with no barrier or resonance calculated, and a negative one means that the step gives out energy. Single points in PySCF, in a triple-zeta basis with diffuse functions (quadruple zeta for CCSD(T)), on ωB97X-D3(BJ) structures, with a shared spin–orbit shift and, unless the value is vertical, zero-point energy. A member may never have been made. Each ion has the lowest form that any start reached. Other isomers weren't searched for, and may lie lower. The check that follows covers only the members that are marked as within it. On 16 measured thresholds of dissociative ionisation (of halomethanes, three hydrides and three carbonyls), ωB97M-V is off by a mean of 0.25 eV (2.1%), which passes the limit of 3% that was set beforehand, as do its trends."], "members": [{"member": "e⁻ + MoF4 → MoF3⁺ + F + 2 e⁻", "ωB97M-V": 14.03, "PBE0-D3(BJ)": 13.97, "r²SCAN-D4": 14.02, "B2GP-PLYP-D3(BJ)": 14.01, "CCSD(T)": 14.01}, {"member": "e⁻ + MoF4Cl → MoF3Cl⁺ + F + 2 e⁻", "ωB97M-V": 13.2, "PBE0-D3(BJ)": 13.07, "r²SCAN-D4": 13.22, "B2GP-PLYP-D3(BJ)": 13.12, "CCSD(T)": 13.21}, {"member": "e⁻ + MoF4Cl2 → MoF3Cl2⁺ + F + 2 e⁻", "ωB97M-V": 12.75, "PBE0-D3(BJ)": 12.67, "r²SCAN-D4": 12.9, "B2GP-PLYP-D3(BJ)": 12.7, "CCSD(T)": 12.77}], "agreement": {"margin": 0.05, "all methods": {"on_each_member's_sign": {"agree": 3, "disagree": 0}, "on_each_pair's_order": {"agree": 3, "disagree": 0}}, "PBE0-D3(BJ) against ωB97M-V": {"on_each_member's_sign": {"agree": 3, "disagree": 0}, "on_each_pair's_order": {"agree": 3, "disagree": 0}, "mean_difference": -0.09, "mean_absolute_difference_as_percent_of_the_mean_size": 0.7, "mean_absolute_difference_in_changes_between_members_as_percent_of_their_mean_size": 5.5}, "r²SCAN-D4 against ωB97M-V": {"on_each_member's_sign": {"agree": 3, "disagree": 0}, "on_each_pair's_order": {"agree": 3, "disagree": 0}, "mean_difference": 0.0533, "mean_absolute_difference_as_percent_of_the_mean_size": 0.5, "mean_absolute_difference_in_changes_between_members_as_percent_of_their_mean_size": 12.5}, "B2GP-PLYP-D3(BJ) against ωB97M-V": {"on_each_member's_sign": {"agree": 3, "disagree": 0}, "on_each_pair's_order": {"agree": 3, "disagree": 0}, "mean_difference": -0.05, "mean_absolute_difference_as_percent_of_the_mean_size": 0.4, "mean_absolute_difference_in_changes_between_members_as_percent_of_their_mean_size": 4.7}, "CCSD(T) against ωB97M-V": {"on_each_member's_sign": {"agree": 3, "disagree": 0}, "on_each_pair's_order": {"agree": 3, "disagree": 0}, "mean_difference": 0.00333, "mean_absolute_difference_as_percent_of_the_mean_size": 0.1, "mean_absolute_difference_in_changes_between_members_as_percent_of_their_mean_size": 3.1}}}, {"quantity": "the threshold at 0 K of dissociative attachment, with the electron on what remains, in eV", "methods_and_checks": ["A threshold is the least energy that an electron has to bring for the parts at rest, with no barrier or resonance calculated, and a negative one means that the step gives out energy. Single points in PySCF, in a triple-zeta basis with diffuse functions (quadruple zeta for CCSD(T)), on ωB97X-D3(BJ) structures, with a shared spin–orbit shift and, unless the value is vertical, zero-point energy. A member may never have been made. Each ion has the lowest form that any start reached. Other isomers weren't searched for, and may lie lower. Thresholds of attachment aren't checked against measurements."], "members": [{"member": "e⁻ + MoF4 → MoF3⁻ + F", "note": "The triplet of MoF3⁻ lies too close to its quintet to be sure of its spin.", "ωB97M-V": 3.3, "PBE0-D3(BJ)": 3.24, "r²SCAN-D4": 3.53, "B2GP-PLYP-D3(BJ)": 3.29, "CCSD(T)": 3.18}, {"member": "e⁻ + MoF4Cl → MoF3Cl⁻ + F", "note": "CCSD(T) is unsure, since its triples move it by 0.69 eV for this value.", "ωB97M-V": 1.28, "PBE0-D3(BJ)": 1.41, "r²SCAN-D4": 1.94, "B2GP-PLYP-D3(BJ)": 1.47, "CCSD(T)": 1.31}, {"member": "e⁻ + MoF4Cl2 → MoF3Cl2⁻ + F", "note": "CCSD(T) is unsure, since its triples move it by 1.14 eV for this value.", "ωB97M-V": -0.79, "PBE0-D3(BJ)": -0.44, "r²SCAN-D4": 0.39, "B2GP-PLYP-D3(BJ)": -0.23, "CCSD(T)": -0.5}], "agreement": {"margin": 0.05, "all methods": {"on_each_member's_sign": {"agree": 2, "disagree": 1}, "on_each_pair's_order": {"agree": 3, "disagree": 0}}, "PBE0-D3(BJ) against ωB97M-V": {"on_each_member's_sign": {"agree": 3, "disagree": 0}, "on_each_pair's_order": {"agree": 3, "disagree": 0}, "mean_difference": 0.14, "mean_absolute_difference_as_percent_of_the_mean_size": 10.1, "mean_absolute_difference_in_changes_between_members_as_percent_of_their_mean_size": 10.0}, "r²SCAN-D4 against ωB97M-V": {"on_each_member's_sign": {"agree": 2, "disagree": 1}, "on_each_pair's_order": {"agree": 3, "disagree": 0}, "mean_difference": 0.69, "mean_absolute_difference_as_percent_of_the_mean_size": 38.5, "mean_absolute_difference_in_changes_between_members_as_percent_of_their_mean_size": 23.2}, "B2GP-PLYP-D3(BJ) against ωB97M-V": {"on_each_member's_sign": {"agree": 3, "disagree": 0}, "on_each_pair's_order": {"agree": 3, "disagree": 0}, "mean_difference": 0.247, "mean_absolute_difference_as_percent_of_the_mean_size": 14.2, "mean_absolute_difference_in_changes_between_members_as_percent_of_their_mean_size": 13.9}, "CCSD(T) against ωB97M-V": {"on_each_member's_sign": {"agree": 3, "disagree": 0}, "on_each_pair's_order": {"agree": 3, "disagree": 0}, "mean_difference": 0.0667, "mean_absolute_difference_as_percent_of_the_mean_size": 8.2, "mean_absolute_difference_in_changes_between_members_as_percent_of_their_mean_size": 10.0}}}]}